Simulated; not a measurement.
{"formula": "BaC2", "space_group": "I4/mmm", "property": "relaxed structure and ground state", "method": {"name": "revPBE+D3", "program": "dft", "in_general": "The crystal is relaxed with density functional theory in a plane-wave PAW code, using revPBE+D3, with spin. That is revPBE, a GGA functional, with the D3(BJ) correction for dispersion forces. DFT starts from a learned potential's guess (PET-MAD or PET-OMat) where that lies near the starting structure, and from the starting structure too where the guess goes far. A few collinear magnetic orders are tried wherever a moment survives, and the relaxation keeps the starting symmetry unless such an order lowers it. All this is at 0 K, for perfectly ordered crystals, without zero-point energy, spin–orbit coupling or a Hubbard U."}, "structure": {"cell": {"a": 4.371, "c": 7.209}, "sites": [["Ba", "2a", 0, 0, 0], ["C", "4e", 0, 0, 0.4123]], "relaxed_in": "revPBE+D3", "starting_structure": "a calculated one from the Materials Project", "before_relaxation": {"space_group": "I4/mmm", "cell": {"a": 4.407, "c": 7.269}, "sites": [["Ba", "2a", 0, 0, 0], ["C", "4e", 0, 0, 0.413]]}}, "values": {"volume_Å3_per_atom": 22.96, "density_g_per_cm3": 3.89, "formation_energy_eV_per_atom": 0.06, "band_gap_eV": 1.67, "least_direct_gap_eV": 2.39, "magnetic_order": "none"}, "notes_on_the_results": {"notes": ["Relaxed BaC₂: space group I4/mmm, 3 atoms in the primitive cell, 22.96 Å³ per atom, 3.89 g/cm³", "Neighbours: Ba has 10 C (2 at 2.97 and 8 at 3.15 Å). C has 1 C at 1.27 Å and 5 Ba (1 at 2.97 and 4 at 3.15 Å).", "Formation energy: 0.060 eV per atom, from bcc Ba (space group Im-3m) and graphite (space group P6_3/mmc).", "Magnetism: no moments survive from a start with parallel spins.", "Band gap (revPBE+D3): 1.67 eV, indirect, from a point near k = (0.35, 0, 0.57) to the zone-boundary point k = (0.5, 0.5, 0). The least direct gap is 2.39 eV, at a point near k = (0.5, 0.5, 0.08). Here k is in the reciprocal axes of the conventional cell."]}, "run_times": {"this_calculation": ["revPBE+D3 single point, 2 runs (3 atoms): 7 s (128 k-points, spin-polarised) and 7 s (600 k-points) on 4 vCPUs (Intel Xeon).", "revPBE+D3 relaxation (3 atoms, 128 k-points, 5 steps): 5 s on 4 vCPUs (Intel Xeon).", "revPBE+D3 single point with band energies, 3 runs (3 atoms, 128 k-points): from 5 s (bands at 37 k-points) to 6 s (bands at 90 k-points) on 4 vCPUs (Intel Xeon), summing to 16 s.", "s-dftd3, D3 dispersion energies at several volumes (3 atoms): 1 s on 4 vCPUs (AMD EPYC).", "Together these used 2.4 vCPU-minutes."]}}